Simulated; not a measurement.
{"film": "amorphous In–Ga–Zn oxide (In:Ga:Zn = 10:1:1)", "defect": "one added H", "series": "Added H atoms in amorphous In–Ga–Zn oxide (In:Ga:Zn = 10:1:1), from site to site", "method": "Plane-wave PAW DFT in our DFT code, at the one k-point (¼, ¼, ¼) and at the film's own fixed lattice. r²SCAN found the structures, with the middle of a smooth cutoff at 330 eV in the searches and then at 540 eV. HSE06, DD-PBE0 and HISS are single points at those structures, at 510 eV. DD-PBE0 has 1/ε∞ = 0.25 of exact exchange, by the film's calculated ε∞, and HISS is a double range-separated hybrid. An even number of electrons was relaxed without spin, and then tested for a lower magnetic state in r²SCAN, but in the hybrids only at saddles with a narrow gap. \"HSE06, relaxed\" is no single point, but has each structure converged again in HSE06. At each charge DFT relaxed starting structures about the site, and for a full shell that stayed there a learned potential proposed more. The lowest form at the site was taken, which needn't be the lowest in the cell. Where hops were searched, it then settled, step by step, into any lower minimum that it reaches with its electrons kept, either over less than 0.2 eV or, if that minimum is no hop away, by a way no higher than its lowest hop. Values are for the settled form unless they say otherwise. H was searched throughout one sphere, of radius 3.5 Å about an O, so its forms lie at different places. At +1 it's a hydroxyl. At −1 it was searched as H⁻ on metal, and separately as a hydroxyl beside two electrons that metals trap within 4.2 Å of the H, and a level takes the lower of those in each method unless it says otherwise. That second search mostly began by drawing two metals together as the O between them made way. It had no learned potential, hops or settling, so how fast its form arises is unknown, and charge 0 wasn't started from it. A hop moves an O or H by over 1.5 Å to another site, or changes what an H is bonded to. It keeps any trapped electrons at every minimum and saddle on its way, and in r²SCAN has a barrier back of at least 0.15 eV. Its barrier is r²SCAN's highest saddle over the start, with no zero-point energy or correction for images. Where it has several, those within 0.1 eV of that one were tested too, and some lower ones, as where its prefactor is large. Its rate adds the waiting time over any of them that lengthens the wait by a quarter or more in some method. An untested one may still be the slowest. A rate is along that one way, and counts no time in any minimum but the start. A hop's end may fall further. A single hop may be undone, so these aren't the activation energies of diffusion. Climbing-image nudged elastic bands (NEBs) ran towards the likeliest neighbouring minima. A saddle was sought at each hump, and any that converged was relaxed down both sides, until saddles, or NEBs with no hump, joined the two ends, or a few rounds had run. The lowest hops found are given, with each sort of end in turn. Rates are from harmonic transition-state theory with quantum modes and no thermal expansion, times Skodje and Truhlar's tunnelling factor for a parabolic barrier. A prefactor is one saddle's rate divided by exp(−barrier/kT), so it includes the zero-point energy, which the barrier leaves out. Every method's rate has r²SCAN's prefactor, in which any other mode within 15 cm⁻¹ of zero counts as 15. The modes are the whole cell's, at the lower cutoff. Structures and charges are r²SCAN's. In, Ga and Zn count as bonded to O within 2.65, 2.35 and 2.5 Å, and to H within 2.45, 2.2 and 2.25. A bond to O is broken or made if it passes that by 0.15 Å on both sides. Coordinates are in Å from the O, the vacant site, the H or the middle of two H.", "film's_making": "The film is modelled by 7 cubic, periodic and stoichiometric cells of 177 atoms, with no surface and no hydrogen of their own. A learned potential cooled each from a melt, at 30 K/ps from 1,900 to 700 K, at no pressure. Most compositions were cooled more slowly, but those like this one then tend to crystallise. 1 more of this film's cells was dropped for beginning to crystallise. r²SCAN relaxed the cells to zero pressure, though a cube keeps a shear stress of about 1 GPa, and aged them: it put a vacancy (neutral, and +2) or a proton at each O, or a hydride beside each metal atom, relaxed, undid that and relaxed again, and kept any form that was over 0.04 eV lower with no O–O or metal–metal bond. A wider search can still find lower ones. A sputtered or ALD film isn't made so, and its structure may differ.", "known_errors": "At 34 sites r²SCAN's search was repeated with twice the effort and another seed. Of their 50 lowest barriers, 37 stayed within 0.05 eV. The rest moved by a median of 24%, and three several-fold, mostly as the defect began in another form. At the full cutoff and with opposite finite differences, 12 hops' r²SCAN prefactors moved by 0.08 of a decade (root mean square; 20%), but the harmonic approximation itself wasn't tested. Converged again in cells eight times as large, in r²SCAN at the lower cutoff, 61 barriers moved by 0.10 eV (root mean square; 12% of their mean), and most where the defect rearranges the film widely. Nine more had saddles whose filled level lay over r²SCAN's conduction edge or within 0.3 eV of it, and at least four of those ionised. Even with their electrons kept at the defect, the nine fell by 25% on average (17% in HSE06 at those structures), and two by over 75%. At the same structures, 31 r²SCAN barriers differed in VASP by 0.05 eV (root mean square; 6%). Against the RPA at the same structures, 36 barriers of defects with H were on average 12% lower in r²SCAN, and 7 to 8% in HSE06 and DD-PBE0, while HISS's scattered by 12%. For 24 of bare vacancies, the root mean square difference was 5% in HSE06 and DD-PBE0, 10% in r²SCAN and 14% in HISS. ", "lab_check": "We found no measurement of single hops in a film, or of H⁻'s, so only H⁺'s long-range diffusion was tested. For H⁺ in crystalline In₂O₃, HSE06's diffusivity at 450 °C was 6 times the measured one, within our bar of 30 times, but its activation energy was 44% (0.21 eV) too high, which misses our bar of 25%. In amorphous InGaZnO₄, HSE06's diffusivity (a geometric mean of eight cells) was off from four measured ones by a factor of 12 (from the logarithms' root mean square), within the bar of 30, being about 12 times too low at 100 °C and 19 times too high at 400. Its activation energy was 54% (0.44 eV) over the slope through those four, which misses the bar of 25%, and the other methods' were 46 to 68% over. The search was widened after the first comparison, in which HSE06 had a factor of 14 and 61%. The four are from one study, by way of a later paper's figure, of films rich in H whose ratio we took to be 1:1:1, and don't lie on one line: deuterium's slope up to 200 °C is 0.89 eV, and H's from 300 °C is 1.29. In crystalline ZnO, where we set no bar as measured slopes disagree, HSE06's diffusivity at 300 °C was about 85 times two measured ones, which traps may lower. Models of films' anneals and transistors' drift that were built on like calculations have missed their tests against measurements.", "cell": {"atoms": "In60 Ga6 Zn6 O105", "side_Å": 13.31, "film's_density_g/cm³": 6.57}, "site": "cell 2, site 77, an O that was chosen at random, apart from its cell's others", "charges": [{"charge": "+1", "start": {"hydrogen_is": "a hydroxyl", "hydrogen": [{"nearest_O_Å": 1.003, "next_O_Å": 1.62, "between_those_O_Å": 2.62, "nearest_O's_metals": "Zn at 2.13 Å (5 O), In at 2.20 Å (6 O), In at 2.28 Å (5 O)", "Bader_charge_e": 0.61}]}, "search": "18 relaxations at neighbouring places, 32 NEBs and 28 saddles", "hops": [{"hop": "the proton moves to another O", "saddles_on_the_way": 1, "H_moves_Å": [2.99], "film's_change": {"furthest_move": "O by 0.61 Å", "move_over_0.5_Å": "1 O", "bonds_made": "1 Ga–O"}, "saddle": {"its_unstable_mode_moves_most": "H", "hydrogen": [{"nearest_O_Å": 1.192, "next_O_Å": 1.25, "between_those_O_Å": 2.36, "nearest_O's_metals": "Ga at 2.06 Å (5 O), In at 2.11 Å (5 O), In at 2.17 Å (5 O)", "Bader_charge_e": 0.6}], "atoms_within_3.5_Å_of_the_moving_H_xyz": "H 0.00 0.00 0.00; O 1.05 -0.21 0.52; O -0.91 0.82 -0.28; Ga 0.70 1.81 0.62; Zn -1.75 -0.06 1.32; In 2.22 -1.05 -1.12; O 0.79 -0.41 -2.56; In -0.33 1.38 -2.31; O -1.84 -1.93 0.56; O 1.26 2.34 -1.08; O -0.54 0.22 2.89; In 1.27 -1.13 2.41; O 1.22 -2.92 -0.16; Ga -0.42 -3.10 0.78; O -0.56 3.13 1.10; O 1.85 2.06 2.03", "imaginary_wavenumber_cm⁻¹": 1017}, "end": {"hydrogen_is": "a hydroxyl", "hydrogen": [{"nearest_O_Å": 0.975, "next_O_Å": 2.26, "between_those_O_Å": 2.69, "nearest_O's_metals": "Ga at 2.12 Å (5 O), In at 2.16 Å (5 O), In at 2.29 Å (5 O)", "Bader_charge_e": 0.58}]}, "end_over_the_start_eV": {"r²SCAN": 0.72, "HSE06": 0.7, "DD-PBE0": 0.71, "HISS": 0.71, "HSE06, relaxed": 0.7}, "barrier_eV": {"r²SCAN": 1.16, "HSE06": 1.11, "DD-PBE0": 1.11, "HISS": 1.13, "HSE06, relaxed": 1.1}, "barrier's_range_across_methods": {"eV": 0.05, "percent_of_their_mean": 5}, "zero-point_change_eV": -0.1, "rates": {"100 °C": {"prefactor_THz": 420.0, "log10_of_the_rate_per_second": {"r²SCAN": -1.0, "HSE06": -0.3, "DD-PBE0": -0.4, "HISS": -0.6, "HSE06, relaxed": -0.3}, "range_in_decades": 0.7, "H's_rate_over_D's": 4.6}, "250 °C": {"prefactor_THz": 130.0, "log10_of_the_rate_per_second": {"r²SCAN": 3.0, "HSE06": 3.5, "DD-PBE0": 3.4, "HISS": 3.3, "HSE06, relaxed": 3.5}, "range_in_decades": 0.5, "H's_rate_over_D's": 2.8}, "400 °C": {"prefactor_THz": 78.0, "log10_of_the_rate_per_second": {"r²SCAN": 5.2, "HSE06": 5.6, "DD-PBE0": 5.5, "HISS": 5.4, "HSE06, relaxed": 5.6}, "range_in_decades": 0.4, "H's_rate_over_D's": 2.2}}}, {"hop": "the proton moves to another O", "saddles_on_the_way": 1, "H_moves_Å": [2.85], "film's_change": {"furthest_move": "In by 0.78 Å", "move_over_0.5_Å": "1 In and 2 O", "bonds_broken": "2 In–O and 2 Zn–O", "bonds_made": "1 In–O and 1 Zn–O"}, "saddle": {"its_unstable_mode_moves_most": "H", "hydrogen": [{"nearest_O_Å": 1.203, "next_O_Å": 1.27, "between_those_O_Å": 2.43, "nearest_O's_metals": "In at 2.08 Å (5 O), In at 2.18 Å (6 O), In at 2.27 Å (6 O)", "Bader_charge_e": 0.59}], "atoms_within_3.5_Å_of_the_moving_H_xyz": "H 0.00 0.00 0.00; O -0.88 0.75 0.34; O 1.17 -0.38 -0.31; In 0.79 1.92 -0.09; O -0.78 -1.35 1.79; Zn 1.18 -1.59 1.30; In -2.20 -1.05 -0.09; O -1.01 -2.24 -1.38; In -1.38 0.64 2.46; O 2.25 1.53 1.31; O -2.28 0.07 -2.03; In 2.27 -0.15 -2.14; O 1.72 2.02 -2.04; O 0.55 -0.01 -3.46", "imaginary_wavenumber_cm⁻¹": 1068}, "end": {"hydrogen_is": "a hydroxyl", "hydrogen": [{"nearest_O_Å": 1.003, "next_O_Å": 1.64, "between_those_O_Å": 2.63, "nearest_O's_metals": "In at 2.10 Å (5 O), In at 2.13 Å (6 O)", "Bader_charge_e": 0.61}]}, "end_over_the_start_eV": {"r²SCAN": 0.13, "HSE06": 0.08, "DD-PBE0": 0.08, "HISS": 0.04, "HSE06, relaxed": 0.08}, "barrier_eV": {"r²SCAN": 1.21, "HSE06": 1.14, "DD-PBE0": 1.15, "HISS": 1.15, "HSE06, relaxed": 1.15}, "barrier's_range_across_methods": {"eV": 0.06, "percent_of_their_mean": 5}, "zero-point_change_eV": -0.1, "rates": {"100 °C": {"prefactor_THz": 230.0, "log10_of_the_rate_per_second": {"r²SCAN": -1.9, "HSE06": -1.1, "DD-PBE0": -1.2, "HISS": -1.1, "HSE06, relaxed": -1.2}, "range_in_decades": 0.9, "H's_rate_over_D's": 4.9}, "250 °C": {"prefactor_THz": 72.0, "log10_of_the_rate_per_second": {"r²SCAN": 2.2, "HSE06": 2.8, "DD-PBE0": 2.8, "HISS": 2.8, "HSE06, relaxed": 2.7}, "range_in_decades": 0.6, "H's_rate_over_D's": 2.8}, "400 °C": {"prefactor_THz": 42.0, "log10_of_the_rate_per_second": {"r²SCAN": 4.6, "HSE06": 5.1, "DD-PBE0": 5.0, "HISS": 5.0, "HSE06, relaxed": 5.0}, "range_in_decades": 0.5, "H's_rate_over_D's": 2.2}}}, {"hop": "the proton moves to another O", "saddles_on_the_way": 3, "at_the_highest": "H turns on its O", "H_moves_Å": [3.03], "film's_change": {"furthest_move": "In by 1.24 Å", "move_over_0.5_Å": "2 In and 3 O", "bonds_broken": "2 In–O and 1 Zn–O", "bonds_made": "3 In–O and 1 Zn–O"}, "saddle": {"its_unstable_mode_moves_most": "H", "hydrogen": [{"nearest_O_Å": 0.967, "next_O_Å": 1.83, "between_those_O_Å": 2.66, "nearest_O's_metals": "Zn at 2.05 Å (4 O), In at 2.20 Å (6 O)", "Bader_charge_e": 0.53}], "atoms_within_3.5_Å_of_the_moving_H_xyz": "H 0.00 0.00 0.00; O 0.22 -0.80 -0.50; O 0.80 1.39 0.89; In -0.79 1.96 -0.39; Zn -0.17 -1.79 1.25; Ga 2.22 0.13 0.53; In 1.09 -0.18 -2.42; O -2.47 1.05 0.25; O -2.07 -1.31 1.53; O 0.39 1.91 -2.19; O 2.67 0.71 -1.19; O 2.58 -1.71 0.57; O 0.93 -1.35 2.84; In -3.35 -0.89 -0.32", "imaginary_wavenumber_cm⁻¹": 260}, "end": {"hydrogen_is": "a hydroxyl", "hydrogen": [{"nearest_O_Å": 0.982, "next_O_Å": 1.78, "between_those_O_Å": 2.64, "nearest_O's_metals": "Ga at 1.91 Å (4 O), In at 2.21 Å (6 O)", "Bader_charge_e": 0.6}]}, "end_over_the_start_eV": {"r²SCAN": 0.73, "HSE06": 0.86, "DD-PBE0": 0.86, "HISS": 1.02, "HSE06, relaxed": 0.87}, "barrier_eV": {"r²SCAN": 1.24, "HSE06": 1.18, "DD-PBE0": 1.18, "HISS": 1.15, "HSE06, relaxed": 1.18}, "barrier's_range_across_methods": {"eV": 0.09, "percent_of_their_mean": 7}, "zero-point_change_eV": 0.0, "other_saddles_that_slow_it": [{"over_r²SCAN's_highest_eV": {"r²SCAN": -0.03, "HSE06": 0.06, "DD-PBE0": 0.07, "HISS": 0.16}, "imaginary_wavenumber_cm⁻¹": 69, "zero-point_change_eV": -0.03, "prefactor_THz": {"100 °C": 7.2, "250 °C": 6.2, "400 °C": 5.7}}], "rates": {"100 °C": {"prefactor_THz": 7.7, "log10_of_the_rate_per_second": {"r²SCAN": -4.0, "HSE06": -4.0, "DD-PBE0": -4.0, "HISS": -4.9, "HSE06, relaxed": -4.0}, "range_in_decades": 1.0, "H's_rate_over_D's": 1.1}, "250 °C": {"prefactor_THz": 8.9, "log10_of_the_rate_per_second": {"r²SCAN": 0.8, "HSE06": 0.8, "DD-PBE0": 0.7, "HISS": 0.1, "HSE06, relaxed": 0.7}, "range_in_decades": 0.7, "H's_rate_over_D's": 1.1}, "400 °C": {"prefactor_THz": 9.9, "log10_of_the_rate_per_second": {"r²SCAN": 3.4, "HSE06": 3.4, "DD-PBE0": 3.3, "HISS": 2.9, "HSE06, relaxed": 3.3}, "range_in_decades": 0.5, "H's_rate_over_D's": 1.1}}, "notes": ["Its rates, and H's over D's (in r²SCAN), count the other saddle given too, while the barrier and the prefactor beside them are those of r²SCAN's highest alone. A height over it is from single points at both saddles, as the search left them, with spin tested only at a narrow gap. Relaxed HSE06 takes HSE06's."]}]}, {"charge": "−1", "start": {"hydrogen_is": "H on metal", "hydrogen": [{"nearest_O_Å": 2.443, "its_metals": "Zn at 1.82 Å (5 O), In at 1.97 Å (5 O), In at 2.11 Å (6 O)", "Bader_charge_e": -0.5}]}, "search": "22 relaxations at neighbouring places, 12 NEBs and 17 saddles", "ionising": "It can give electrons to the conduction band, as it becomes a hydroxyl. In r²SCAN the lowest such way found has its top 0.90 eV over the start. That is only an upper bound, and has no rate, since the band lies well over its true edge at this k-point.", "hops": "None with a converged saddle and its electrons trapped all the way was found within about 2.5 eV, which doesn't show that there is none."}], "note_on_the_runs": "A run of rough relaxations has up to four, with the time of all and the steps of the longest.", "run_times": ["rough r²SCAN relaxations of a search, in our DFT code, 11 runs (178 atoms): 146 to 661 s each on 8 vCPUs (AMD EPYC, Intel Xeon).", "rough r²SCAN bands, with their saddles and descents, in our DFT code, 44 runs (178 atoms): 226 to 2,485 s each on 8 vCPUs (AMD EPYC, Intel Xeon).", "r²SCAN saddle search and single point, in our DFT code, 4 runs (178 atoms): 433 to 1,173 s each on 8 vCPUs (AMD EPYC).", "single points in HSE06, DD-PBE0, HISS, with the search for lower states, in our DFT code, 6 runs (178 atoms): 39 to 53 s each on one H200.", "HSE06 saddle search and single point, in our DFT code, 3 runs (178 atoms): 31 to 34 s each on one H200.", "r²SCAN relaxation and single point, in our DFT code, 3 runs (178 atoms): 322 to 385 s each on 8 vCPUs (AMD EPYC).", "HSE06 relaxation and single point, in our DFT code, 3 runs (178 atoms): 22 to 26 s each on one H200.", "the whole cell's rough r²SCAN force constants, by finite differences, in our DFT code, 4 runs (178 atoms): 203 to 233 s each on one H200.", "the whole cell's rough r²SCAN force constants, by finite differences, in our DFT code (178 atoms): 229 s on one H100.", "single points in r²SCAN, HSE06, DD-PBE0, HISS, with the search for lower states, in our DFT code, 2 runs (178 atoms): 53 to 57 s each on one H100."]}